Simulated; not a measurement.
{"formula": "Ni3InAl2", "space_group": "P4/mmm", "property": "a calculation that gave no result", "of": {"calculation": "a search for hops in a learned potential", "settings": {"ion": "Ni", "by": "vacancy"}}, "method": {"name": "a search for hops in a learned potential, for the crystal as relaxed in r²SCAN", "program": "UPET 0.3.1, and the DFT code"}, "structure": {"cell": {"a": 2.927, "c": 9.004}, "sites": [["Ni", "1a", 0, 0, 0], ["Ni", "2g", 0, 0, 0.3017], ["In", "1d", 0.5, 0.5, 0.5], ["Al", "2h", 0.5, 0.5, 0.1558]], "relaxed_in": "r²SCAN", "starting_structure": "a calculated one from the Alexandria database"}, "ground_state": {"method": "r²SCAN", "program": "dft", "energy_above_hull_meV_per_atom": 39, "magnetic_order": "none"}, "notes_on_the_results": {"notes": ["No barrier is given for Ni by vacancies, since the lowest path that was found between Ni's own sites needs a hop of 2.93 Å, while Al's lie 2.45 Å from them, so that a cycle of jumps through those, which isn't tried, may be lower. So DFT had no sound path to calculate. The search ran in the learned potential PET-MAD, in a supercell of 54 atoms that repeats every 8.8 Å, with the crystal's lattice held. The vacancy and its saddles were then relaxed again in a cell of 216 atoms (15.3 Å), whose energies are given. The vacancy is lowest at Ni2. It is 0.63 eV higher at Ni1. Energies are counted from the vacancy's lowest form. The vacancy's lowest hops are one from Ni2 to Ni2, of 2.93 Å along a, with its saddle at 2.11 eV; one from Ni2 to Ni1, of 2.72 Å along c, at 2.52 eV; one from Ni1 to Ni1, of 2.93 Å along a, at 3.15 eV; one from Ni2 to Ni2, of 3.57 Å along c, at 3.71 eV; one from Ni2 to Ni2, of 4.14 Å along ⟨110⟩, at 3.84 eV. Of 9 candidate hops, 8 were followed to a saddle, and 1 of those proved to be several hops in a row. The search dropped 1 of the 9 beforehand, for lying over about 5 eV halfway or for sliding to another resting place. As the potential relaxes them, without DFT, the hops that it followed to a saddle cross the crystal in the ab plane at 2.11 eV, which fails a check and may be far off. That figure doesn't count as a value. Every barrier, place, length and energy here, but the perfect crystal's, comes from structures that the learned potential relaxed and DFT didn't. Within one search, any second potential only recalculates the energies, with no atom moved, and its figures aren't given here."]}, "run_times": {"this_calculation": ["The learned potential PET-MAD, relaxations and nudged elastic bands for a vacancy's hops, then single points of the smaller cell in PET-OMat (53 atoms, at least 8 paths, minima and saddles relaxed again with 215 atoms): 22 min on 16 vCPUs (Intel Xeon)."]}}